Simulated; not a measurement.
{"molecule": "CHI2", "what": "The cross section and rate for the ionisation of diiodomethyl radical by electrons, with its polarisability, in the gas", "formula": "CHI2", "about": "Each species is calculated as one molecule in vacuum, in its lowest form found. Molecules are chosen to fill series, and some have never been made.", "series": ["The ions of MHI2, in the gas", "The ions of CI2X, in the gas", "The ions of CHX2, in the gas", "The ions of CHₙI2, in the gas", "The ions of CH₃₋ₙIₙ, in the gas", "The ions of CHIₙ, in the gas"], "method": {"structure": "The lowest form found of the neutral, a doublet, from starts that the learned potential OrbMol-v2 proposed. It was relaxed in ωB97X-D3(BJ), in PySCF.", "cross_section": "The binary-encounter-Bethe (BEB) model of Kim and Rudd (Phys. Rev. A 50, 3954), a formula with no fitted constant, on the binding and kinetic energies of Hartree–Fock orbitals from PySCF 2.15.1. Those are in def2-TZVP. The level with the largest share (86%) of the orbital that ωB97X-D3(BJ)'s ion lacks is moved to ωB97M-V's vertical ionisation energy, as is any that lies above that, and the others keep Hartree–Fock's energies, which are often too deep. The rates depend strongly on those levels, so they're rougher than the peak. It's the total over all the ions that a collision gives, but leaves out excitation followed by autoionisation. Orbitals of like energies are listed together. Atoms beyond Ne have that basis uncontracted, and SBKJC core potentials, after Huo and Kim (Chem. Phys. Lett. 319, 576). Ionisation from those cores is left out.", "on_G₀W₀'s_levels": "The same sum, on ωB97X-D3(BJ)'s orbitals in that basis, with their binding energies from PySCF's G₀W₀ (density-fitted, by analytic continuation), and with no level moved. Each estimates a band of the photoelectron spectrum, without spin–orbit coupling, though beyond about 20 eV a real band often breaks up into satellites. Levels that DFT puts deeper than 40 eV only keep DFT's energies, and are marked so. A level's make-up is Löwdin's, in the free atoms' orbitals. Each spin has levels of its own, which only roughly stand for the ion's multiplets.", "dipole_and_polarisability": "ωB97M-V without its VV10 term, in PySCF, with all electrons in x2c-TZVPPall and diffuse functions. The polarisability is the electronic part alone, from the dipole in small static fields."}, "checks_against_measurements": ["On 13 measured peak cross sections of main-group molecules (etchants, CO2 and halides of Si, Ga, Ge and Sn), BEB on Hartree–Fock's levels is off by a mean of 1.54 Å² (20.6%), and it misses the limits that were set beforehand (20% in values, 50% in their differences, and 85% of those with the right sign). Its mean signed error is -9.8%, and its largest is 3.71 Å². Its differences between related molecules are 38% off, and 10 of the 11 that are clearly not zero have the right sign. On those 13, BEB on G₀W₀'s levels is off by 22.7%, and misses the limits too. On 7 more (alcohols, oxides of nitrogen and C2H2), which are too few to judge, the two are off by 12.5% and 20.6%, or 16.1% and 19.5% with a rough value for SiMe4.", "The rates, and the cross sections away from the peak, aren't checked.", "On 240 measured photoelectron bands up to 20 eV, of 50 small closed-shell molecules with no metal (matched in order), G₀W₀ is off by a mean of 0.24 eV (1.6%) and at most 1.0 eV, which passes the limit of 3% that was set beforehand. On 58 measured first bands of closed shells, many with heavy atoms, G₀W₀ is off by a mean of 0.15 eV (1.3%) and at most 0.5 eV, which passes the limit of 3% that was set beforehand. Radicals' aren't checked.", "On 16 measured polarisabilities (of hydrides, halides, three metallocenes and OsO4), ωB97M-V is off by a mean of 0.31 Å³ (3.6%), which passes the limit of 6% that was set beforehand, as do its trends. It had no case like this one, so this counts as unchecked."], "vertical_ionisation_energy_eV": {"ωB97M-V": 7.84, "PBE0-D3(BJ)": 7.84, "r²SCAN-D4": 7.79, "B2GP-PLYP-D3(BJ)": 7.68, "CCSD(T)": 7.71}, "Hartree–Fock_orbitals_[binding_eV,kinetic_eV,electrons]": [[8.9, 22.7, 1, "moved to the ionisation energy"], [10.1, 14.2, 3], [10.6, 14.2, 3], [11.3, 12.6, 1], [13.4, 19.5, 1], [13.9, 21.4, 1], [14.3, 24.0, 1], [15.3, 21.2, 1], [16.0, 23.5, 1], [20.8, 25.4, 1], [22.0, 22.8, 1], [24.8, 11.9, 2], [27.3, 18.2, 1], [28.8, 25.3, 1], [308.0, 436.1, 2]], "BEB_cross_section_Å²": {"8 eV": 0.0231, "10 eV": 0.321, "12 eV": 1.56, "15 eV": 3.75, "20 eV": 6.88, "30 eV": 10.4, "50 eV": 12.5, "70 eV": 12.4, "100 eV": 11.4, "200 eV": 8.35, "500 eV": 4.61, "1000 eV": 2.72}, "its_peak": {"eV": 57, "Å²": 12.6}, "BEB_rate_coefficient_for_Maxwellian_electrons_m³_per_s": {"kT = 2 eV": {"value": 7.6e-16, "with_the_methods'_highest_and_lowest_ionisation_energies": [7.6e-16, 8e-16]}, "kT = 3 eV": {"value": 5e-15, "with_the_methods'_highest_and_lowest_ionisation_energies": [5e-15, 5.1e-15]}, "kT = 5 eV": {"value": 2.6e-14, "with_the_methods'_highest_and_lowest_ionisation_energies": [2.6e-14, 2.7e-14]}, "kT = 10 eV": {"value": 1.1e-13, "with_the_methods'_highest_and_lowest_ionisation_energies": [1.1e-13, 1.1e-13]}}, "on_G₀W₀'s_levels": {"G₀W₀_levels_[binding_eV,kinetic_eV,electrons,make-up]": [[8.1, 26.2, 1, "55% I 5p, 44% C 2p"], [9.8, 14.4, 3, "100% I 5p"], [10.3, 14.6, 3, "96% I 5p"], [11.2, 13.7, 1, "77% I 5p, 22% C 2p"], [12.3, 19.9, 1, "53% C 2p, 45% I 5p"], [13.0, 20.5, 1, "57% I 5p, 32% C 2p"], [13.3, 21.3, 1, "54% I 5p, 34% C 2p"], [14.4, 22.1, 1, "41% C 2p, 35% I 5p"], [14.8, 23.1, 1, "44% C 2p, 31% I 5p"], [18.9, 26.8, 1, "31% I 5s, 24% C 2s"], [19.5, 26.1, 1, "39% I 5s, 22% C 2s"], [21.7, 12.0, 2, "80% I 5s"], [23.8, 18.7, 1, "54% I 5s, 31% C 2s"], [24.4, 21.6, 1, "47% I 5s, 37% C 2s"], [281.9, 435.7, 2, "100% C 1s", "DFT's"]], "BEB_cross_section_Å²": {"10 eV": 0.304, "12 eV": 1.7, "15 eV": 4.12, "20 eV": 7.45, "30 eV": 11.3, "50 eV": 13.5, "70 eV": 13.3, "100 eV": 12.2, "200 eV": 8.9, "500 eV": 4.9, "1000 eV": 2.89}, "its_peak": {"eV": 56, "Å²": 13.5}, "BEB_rate_coefficient_for_Maxwellian_electrons_m³_per_s": {"kT = 2 eV": 8.1e-16, "kT = 3 eV": 5.4e-15, "kT = 5 eV": 2.9e-14, "kT = 10 eV": 1.2e-13}, "agreement": "Its first level, at 8.06 eV, is 2% above ωB97M-V's vertical ionisation energy without its spin–orbit shift. Its peak is 8% above that on Hartree–Fock's levels, and its rate at kT = 3 eV is 8% above theirs."}, "in_ωB97M-V": {"dipole_moment_D": 0.43, "mean_polarisability_Å³": 12.3}, "atoms_in_ωB97X-D3(BJ)_Å": "C 0.000 0.000 0.000; H -0.864 0.032 0.646; I -0.236 0.447 -1.962; I 1.826 -0.277 0.832", "run_times": ["ωB97X-D3(BJ) relaxations of a neutral species, with its vibrations, and its single points in four functionals and with spin–orbit coupling, and its ions at that structure, its Hartree–Fock orbitals and its dipole in small fields, in PySCF (4 atoms): 321 s on 4 vCPUs (AMD EPYC).", "ωB97X-D3(BJ) single points of a neutral and its cation, with the neutral's Hartree–Fock orbitals and G0W0 levels, in PySCF (4 atoms): 33 s on 4 vCPUs (AMD EPYC)."]}